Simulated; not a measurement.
{"formula": "Zn2SeS", "space_group": "R3m", "property": "Seebeck coefficient against doping and temperature", "of": {"carriers": "electrons"}, "method": {"name": "Boltzmann equation at a constant relaxation time, on r²SCAN's bands with spin–orbit coupling", "program": "The DFT code and BoltzTraP2 26.3.1"}, "notes": ["BoltzTraP2 interpolated the bands from 145 k-points that symmetry leaves distinct, and misses further points near the edges by about 1 meV.", "Each mass is that of one parabolic band with as many electrons and the same conductivity or Seebeck coefficient.", "The values without an axis are for grains of all orientations side by side.", "While one sign of carrier conducts, the coefficient depends on how the relaxation time changes with energy, and not on its length. The second set of values has scattering in proportion to the density of states, which in doped crystals missed measurements by more, nearly always falling short, and sometimes had the wrong sign.", "The highest power factor is sought among the dopings of 10¹⁷ to 10²¹ per cm³ that give the coefficient the carriers' own sign, and leave the Fermi level within 0.5 eV of the gap.", "Doping only moves the Fermi level in the static crystal's bands, which is crude at 10²¹ per cm³. Phonon drag and polarons are left out, and whether the crystal can be so doped or so heated isn't calculated.", "The remaining notes are on the crystal's structure and ground state.", "The gap in r²SCAN is typically 20 to 30% too narrow, by our tests."], "caution": "Some of these results are doubtful; see the notes after them.", "values": {"net_doping_per_cm3": [1e+18, 1e+19, 1e+20, 1e+21], "seebeck_coefficient_microvolt_per_K": {"300 K": [-266, -102, -27, null], "600 K": [-357, -173, -54, null], "900 K": [-412, -223, -80, null]}, "seebeck_coefficient_with_scattering_by_density_of_states_microvolt_per_K": {"300 K": [-216, -66, -9, null], "600 K": [-302, -124, -20, null], "900 K": [-354, -166, -33, null]}, "seebeck_coefficient_by_axis_microvolt_per_K": {"a": {"300 K": [-266, -102, -27, null], "600 K": [-357, -173, -55, null], "900 K": [-413, -223, -81, null]}, "c": {"300 K": [-266, -102, -27, null], "600 K": [-356, -172, -53, null], "900 K": [-412, -222, -78, null]}}, "conductivity_over_relaxation_time_1e18_per_ohm_m_s": {"300 K": [0.16, 1.5, 12, null], "600 K": [0.15, 1.4, 11, null], "900 K": [0.14, 1.4, 11, null]}, "conductivity_over_relaxation_time_by_axis_1e18_per_ohm_m_s": {"a": {"300 K": [0.16, 1.5, 12, null], "600 K": [0.15, 1.4, 11, null], "900 K": [0.14, 1.4, 11, null]}, "c": {"300 K": [0.16, 1.5, 11, null], "600 K": [0.15, 1.4, 11, null], "900 K": [0.14, 1.3, 11, null]}}, "fermi_level_above_the_conduction_band_bottom_eV": {"300 K": [-0.01, 0.09, 0.39, null], "600 K": [-0.08, 0.07, 0.38, null], "900 K": [-0.18, 0.02, 0.36, null]}, "conductivity_mass_in_electron_masses": {"300 K": [0.18, 0.19, 0.24, null], "600 K": [0.19, 0.2, 0.25, null], "900 K": [0.2, 0.21, 0.26, null]}, "seebeck_mass_in_electron_masses": {"300 K": [0.17, 0.17, 0.19, null], "600 K": [0.17, 0.18, 0.2, null], "900 K": [0.18, 0.18, 0.2, null]}, "highest_power_factor_over_relaxation_time_1e10_W_per_m_K2_s": {"300 K": 1.6, "600 K": 4.5, "900 K": 8.0}, "doping_at_that_power_factor_per_cm3": {"300 K": 6e+18, "600 K": 2e+19, "900 K": 3e+19}, "seebeck_coefficient_at_that_power_factor_microvolt_per_K": {"300 K": -134, "600 K": -134, "900 K": -136}, "gap_of_these_bands_eV": 1.93}, "structure": {"cell": {"a": 3.908, "c": 19.163}, "sites": [["Zn", "3a", 0, 0, 0], ["Zn", "3a", 0, 0, 0.4926], ["Se", "3a", 0, 0, 0.6207], ["S", "3a", 0, 0, 0.1216]], "relaxed_in": "r²SCAN", "starting_structure": "a calculated one from the Materials Project"}, "ground_state": {"method": "r²SCAN", "program": "dft", "energy_above_hull_meV_per_atom": 13, "magnetic_order": "none"}, "notes_on_the_results": {"notes": ["The bands have a gap of 1.93 eV, against a gap of 2.03 eV without spin–orbit coupling.", "Within 0.3 eV of their bottom, the conduction bands have minima at Γ (one valley).", "A null Seebeck coefficient at one doping is where the Fermi level would lie over 0.5 eV beyond the gap, which wasn't calculated."], "on_the_method": {"known_error": "In our only tests with gaps over 1 eV in r²SCAN, on three oxides and TiCoSb, whose gaps reach 2.2 eV, it fell short of all 14 measured coefficients, typically by a third."}}, "run_times": {"this_property": ["r²SCAN+SOC single point with band energies, 4 runs (4 atoms, 108 k-points): from 9 s (bands at 3 k-points) to 37 s (bands at 58 k-points) on 4 vCPUs, summing to 83 s.", "BoltzTraP2, band interpolation and Boltzmann transport (4 atoms, 10 bands, 145 irreducible k-points): 19 s on 4 vCPUs (AMD EPYC).", "BoltzTraP2, band interpolation and search for valleys (4 atoms, 10 bands, 145 irreducible k-points): 18 s on 4 vCPUs (Intel Xeon).", "Together these used 8.0 vCPU-minutes."]}}